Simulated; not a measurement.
{"material": "amorphous Y₀.₈Si₀.₂O₁.₆ on monolayer MoSe₂", "family": "amorphous insulators on monolayer channels", "design": {"channel": "MoSe2", "host": "Y", "guest": "Si", "share": 0.2, "nitrogen": 0}, "what": "one cell of amorphous Y₀.₈Si₀.₂O₁.₆", "formula": "Y32O64Si8", "method": "Quenched from the melt with the learned potential PET-MAD, which also gave the vibrations, and relaxed with its cell in r²SCAN (our DFT code). The gap with vibrations is from one snapshot, so its difference from the gap at rest is noisy. A gap is at Γ. It passes over one filled level for every 20 anions, and up to as many empty ones that are spread over fewer than ten atoms. The optical permittivity is from r²SCAN in VASP.", "check_against_measurements": {"summary": "This method failed its check, against 20 barriers for holes by photoemission on MoS₂ and WS₂ of one or more layers. A change of insulator was 1.31 eV off (root mean square), where 0.5 was allowed and predicting no change gives 1.28. The values were 1.0 eV off, and the worst, one each of TiO₂ and ZnO, 2.5 eV. Three changes of channel on silica were 0.95 eV off, against 0.57. Six conduction edges by internal photoemission were from 0.4 eV too low to 1.4 eV too high. These figures are from before hydrogen was tethered to the anions in the melt. The channel's gap, which the barrier for electrons subtracts, is unchecked, as are the density, the permittivity and the bonds.", "properties": {}}, "caveats": ["By our own rule, a cell is partly crystallised if its cations' strongest Bragg peak is over half a perfect crystal's. Glassy ones have 0.15 to 0.4 of it, and some lie between.", "The hybrid's gaps of these glasses can miss those of real films by about 2 eV either way. Silica's is 9.9 eV against a measured 8.9 (Afanas'ev and Stesmans, 2000)."], "quench_ps": 13.8, "partly_crystallised": false, "density_g_cm3": 4.826, "optical_permittivity_zz": 3.661, "gap_ev": {"r2scan": 4.697, "hse06": 5.692, "dielectric_dependent_pbe0": 6.645, "dielectric_dependent_pbe0_with_vibrations": 6.556}, "cations": {"Si": {"anions_around": 4.0, "median_bond_angstrom": 1.629}, "Y": {"anions_around": 6.906, "median_bond_angstrom": 2.324}}, "largest_force_left_ev_angstrom": 0.031, "structure_from_learned_potential": {"lattice_angstrom": [[11.345, 0.0, 0.0], [0.0, 11.345, 0.0], [0.0, 0.0, 11.345]], "sites_fractional": [["O", 0.4636, 0.5067, 0.6046], ["Y", 0.1383, 0.7028, 0.4436], ["Y", 0.4435, 0.1285, 0.6034], ["Y", 0.849, 0.5937, 0.7823], ["O", 0.5652, 0.0442, 0.4591], ["O", 0.6972, 0.6507, 0.6584], ["O", 0.7091, 0.9495, 0.1977], ["Y", 0.8397, 0.974, 0.8332], ["Si", 0.5179, 0.5983, 0.2307], ["Y", 0.0824, 0.1404, 0.6914], ["O", 0.5275, 0.3607, 0.0475], ["O", 0.8608, 0.7582, 0.1932], ["Y", 0.651, 0.423, 0.6479], ["Y", 0.1384, 0.191, 0.1083], ["O", 0.2063, 0.329, 0.2416], ["O", 0.6099, 0.2613, 0.5569], ["O", 0.4277, 0.5926, 0.1193], ["O", 0.5648, 0.2158, 0.2367], ["Y", 0.6024, 0.5273, 0.9717], ["O", 0.2095, 0.5109, 0.7213], ["Y", 0.8061, 0.6157, 0.3056], ["Si", 0.3342, 0.8395, 0.5667], ["O", 0.4689, 0.7816, 0.5934], ["O", 0.7402, 0.9171, 0.6596], ["O", 0.3286, 0.9725, 0.6148], ["Y", 0.6288, 0.3294, 0.3753], ["O", 0.2404, 0.0911, 0.2539], ["Y", 0.8471, 0.7816, 0.5725], ["O", 0.6466, 0.6149, 0.165], ["Y", 0.1561, 0.4249, 0.8939], ["O", 0.343, 0.8501, 0.0605], ["O", 0.3567, 0.4846, 0.9108], ["Y", 0.6593, 0.2201, 0.0686], ["O", 0.2362, 0.9835, 0.9099], ["O", 0.5794, 0.0821, 0.7404], ["O", 0.7864, 0.14, 0.942], ["O", 0.3483, 0.2583, 0.7114], ["Y", 0.8706, 0.2772, 0.8416], ["O", 0.7694, 0.6523, 0.9537], ["O", 0.813, 0.3175, 0.204], ["O", 0.0218, 0.5777, 0.8835], ["Y", 0.0957, 0.7193, 0.7544], ["Y", 0.5993, 0.8042, 0.7415], ["O", 0.0335, 0.9975, 0.8349], ["Y", 0.2644, 0.6685, 0.0504], ["O", 0.7797, 0.3955, 0.9947], ["Si", 0.011, 0.9514, 0.4546], ["O", 0.8676, 0.8844, 0.01], ["O", 0.5206, 0.1267, 0.9623], ["Si", 0.554, 0.027, 0.8687], ["O", 0.8817, 0.1351, 0.6984], ["O", 0.9731, 0.5994, 0.3902], ["Y", 0.2905, 0.3967, 0.5779], ["O", 0.653, 0.9261, 0.9024], ["O", 0.1836, 0.695, 0.2335], ["O", 0.0349, 0.8435, 0.548], ["O", 0.995, 0.3226, 0.0488], ["O", 0.843, 0.415, 0.6948], ["O", 0.9193, 0.5201, 0.1516], ["Y", 0.3788, 0.6051, 0.7591], ["O", 0.2917, 0.8316, 0.4296], ["O", 0.981, 0.6224, 0.629], ["O", 0.4991, 0.4734, 0.3], ["O", 0.2927, 0.7541, 0.8606], ["O", 0.8666, 0.9633, 0.4472], ["Y", 0.1004, 0.4971, 0.2583], ["Y", 0.4271, 0.1169, 0.3122], ["Y", 0.566, 0.6319, 0.4907], ["Y", 0.6977, 0.811, 0.062], ["O", 0.5034, 0.7062, 0.3217], ["O", 0.2741, 0.2751, 0.0012], ["Si", 0.8944, 0.251, 0.3106], ["Y", 0.434, 0.2965, 0.8782], ["O", 0.2477, 0.7374, 0.6249], ["Si", 0.1009, 0.9456, 0.949], ["O", 0.1171, 0.2976, 0.5702], ["Y", 0.3558, 0.4015, 0.1298], ["O", 0.0585, 0.2746, 0.8204], ["O", 0.0982, 0.8016, 0.963], ["O", 0.0734, 0.0698, 0.5021], ["Si", 0.882, 0.3945, 0.0944], ["Y", 0.9076, 0.9523, 0.1961], ["O", 0.7179, 0.7464, 0.4262], ["Y", 0.6036, 0.8917, 0.346], ["O", 0.7961, 0.2159, 0.4056], ["O", 0.9741, 0.1479, 0.2535], ["O", 0.703, 0.4928, 0.4461], ["O", 0.1831, 0.5024, 0.0803], ["O", 0.4417, 0.941, 0.2631], ["O", 0.9862, 0.3487, 0.3616], ["Y", 0.7412, 0.0926, 0.5602], ["O", 0.0737, 0.0052, 0.0757], ["O", 0.0599, 0.9036, 0.3278], ["O", 0.1793, 0.508, 0.4489], ["Y", 0.9953, 0.4532, 0.5412], ["Y", 0.1552, 0.2124, 0.3941], ["Si", 0.3333, 0.8794, 0.9213], ["O", 0.3451, 0.2281, 0.4573], ["O", 0.596, 0.3995, 0.8225], ["O", 0.9059, 0.7829, 0.7737], ["Y", 0.9445, 0.6958, 0.0282], ["O", 0.4463, 0.9291, 0.8491], ["O", 0.5344, 0.6724, 0.8619], ["Y", 0.2574, 0.8933, 0.2446]]}, "structure_after_r2scan": {"lattice_angstrom": [[10.959, 0.442, 0.079], [0.442, 11.184, 0.049], [0.079, 0.049, 11.511]], "sites_fractional": [["O", 0.4519, 0.5181, 0.5851], ["Y", 0.1435, 0.7023, 0.4348], ["Y", 0.4571, 0.1222, 0.6043], ["Y", 0.8523, 0.5794, 0.792], ["O", 0.5788, 0.0616, 0.4477], ["O", 0.6986, 0.6401, 0.6612], ["O", 0.7387, 0.0317, 0.1898], ["Y", 0.8413, 0.9765, 0.8259], ["Si", 0.5089, 0.5696, 0.2289], ["Y", 0.1283, 0.1403, 0.6779], ["O", 0.544, 0.3434, 0.0157], ["O", 0.7971, 0.784, 0.2052], ["Y", 0.6532, 0.4417, 0.6359], ["Y", 0.1632, 0.1736, 0.0936], ["O", 0.2159, 0.3033, 0.2346], ["O", 0.6138, 0.2606, 0.5739], ["O", 0.4333, 0.569, 0.1083], ["O", 0.5316, 0.2412, 0.228], ["Y", 0.5951, 0.534, 0.9731], ["O", 0.2083, 0.5052, 0.716], ["Y", 0.7864, 0.6131, 0.3068], ["Si", 0.3322, 0.8478, 0.5861], ["O", 0.4689, 0.7924, 0.6299], ["O", 0.7293, 0.9451, 0.6503], ["O", 0.3048, 0.9878, 0.6214], ["Y", 0.5944, 0.3274, 0.3864], ["O", 0.2611, 0.0509, 0.2466], ["Y", 0.8361, 0.7746, 0.5774], ["O", 0.6492, 0.5462, 0.181], ["Y", 0.1571, 0.4221, 0.8969], ["O", 0.3772, 0.8193, 0.06], ["O", 0.3401, 0.4931, 0.9105], ["Y", 0.6717, 0.1995, 0.0812], ["O", 0.2323, 0.981, 0.9607], ["O", 0.5351, 0.1285, 0.7913], ["O", 0.7793, 0.1484, 0.9264], ["O", 0.3334, 0.2508, 0.6989], ["Y", 0.8881, 0.2698, 0.8358], ["O", 0.7397, 0.6706, 0.9396], ["O", 0.8228, 0.3172, 0.1764], ["O", 0.0249, 0.6006, 0.8945], ["Y", 0.0816, 0.7343, 0.7502], ["Y", 0.6159, 0.7842, 0.7737], ["O", 0.0493, 0.9274, 0.8333], ["Y", 0.2554, 0.6541, 0.0458], ["O", 0.8067, 0.4263, 0.9648], ["Si", 0.01, 0.9457, 0.4526], ["O", 0.851, 0.8945, 0.0133], ["O", 0.5309, 0.0695, 0.023], ["Si", 0.5362, 0.0281, 0.8898], ["O", 0.9055, 0.1265, 0.7004], ["O", 0.9632, 0.613, 0.3908], ["Y", 0.2912, 0.3968, 0.57], ["O", 0.6548, 0.931, 0.889], ["O", 0.2128, 0.6794, 0.2494], ["O", 0.025, 0.8401, 0.5521], ["O", 0.0148, 0.3279, 0.0373], ["O", 0.8491, 0.407, 0.69], ["O", 0.9181, 0.5279, 0.1488], ["Y", 0.3762, 0.6032, 0.7556], ["O", 0.3303, 0.8242, 0.4454], ["O", 0.974, 0.6187, 0.6364], ["O", 0.4577, 0.4609, 0.3047], ["O", 0.2628, 0.7644, 0.8696], ["O", 0.8608, 0.9675, 0.4329], ["Y", 0.1062, 0.49, 0.2581], ["Y", 0.4408, 0.1012, 0.3017], ["Y", 0.5335, 0.6631, 0.4843], ["Y", 0.6584, 0.8893, 0.0829], ["O", 0.4887, 0.6927, 0.2994], ["O", 0.2926, 0.2666, 0.9897], ["Si", 0.8939, 0.258, 0.2954], ["Y", 0.4415, 0.3064, 0.8568], ["O", 0.243, 0.7453, 0.6307], ["Si", 0.0919, 0.9365, 0.9667], ["O", 0.1182, 0.291, 0.5549], ["Y", 0.3754, 0.3744, 0.1294], ["O", 0.0824, 0.2603, 0.8165], ["O", 0.0862, 0.8145, 0.047], ["O", 0.0666, 0.0646, 0.4971], ["Si", 0.8921, 0.4052, 0.079], ["Y", 0.9318, 0.96, 0.184], ["O", 0.7025, 0.7497, 0.4366], ["Y", 0.6821, 0.9225, 0.3503], ["O", 0.7864, 0.2292, 0.3855], ["O", 0.9897, 0.1469, 0.2568], ["O", 0.6762, 0.4977, 0.4399], ["O", 0.186, 0.4907, 0.0881], ["O", 0.5194, 0.9238, 0.2424], ["O", 0.9791, 0.3555, 0.3512], ["Y", 0.7707, 0.1122, 0.5589], ["O", 0.0261, 0.0478, 0.0391], ["O", 0.0666, 0.8858, 0.3337], ["O", 0.174, 0.5039, 0.4455], ["Y", 0.9912, 0.4566, 0.5338], ["Y", 0.1587, 0.1964, 0.3837], ["Si", 0.3355, 0.8682, 0.9328], ["O", 0.3581, 0.2157, 0.4508], ["O", 0.5637, 0.4453, 0.7997], ["O", 0.8711, 0.7803, 0.7712], ["Y", 0.9072, 0.7071, 0.0317], ["O", 0.4349, 0.9328, 0.8532], ["O", 0.5012, 0.6831, 0.874], ["Y", 0.3311, 0.8455, 0.2513]]}, "run_times": ["r²SCAN and HSE06 on the channel in our DFT code, 2 runs (3 to 12 atoms): 10 to 58 s each on 16 vCPUs (AMD EPYC).", "melt, quench and vibrations of the glass with PET-MAD, 6 runs (104 atoms): 2,905 to 3,006 s each on 4 vCPUs (AMD EPYC).", "r²SCAN relaxation of the glass in our DFT code, 6 runs (104 atoms): 149 to 583 s each on 16 vCPUs (AMD EPYC, Intel Xeon).", "levels of the glass in our DFT code, once with HSE06 and twice with dielectric-dependent PBE0, 6 runs (104 atoms): 224 to 432 s each on 16 vCPUs (AMD EPYC, Intel Xeon).", "melt and quench of the film with PET-MAD, 16 runs (129 atoms): 1,687 to 2,812 s each on 4 vCPUs (AMD EPYC).", "relaxation of the sheet on the film with PET-MAD and D3, 16 runs (165 atoms): 258 to 658 s each on 4 vCPUs (AMD EPYC, Intel Xeon).", "r²SCAN+rVV10 relaxation of the stack in our DFT code, 16 runs (165 atoms): 58 to 245 s each on 16 vCPUs (AMD EPYC, Intel Xeon)."]}